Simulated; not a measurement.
{"formula": "V", "space_group": "Pm-3n", "property": "optical response and colour of a metal", "method": {"name": "r²SCAN", "program": "dft", "known_error": "In our tests on 21 metals, its reflectance near 633 nm missed the measured one by 4 percentage points in the median, but by 19 to 28 in copper, TiN and AuAl₂, and in an earlier test by 38 in VN."}, "notes": ["The spectrum is that of independent particles, without local fields or spin–orbit coupling. The free electrons' damping isn't calculated, but taken as 0.1 eV. The transitions between bands are smeared by 0.1 eV, and their lifetimes, which would smooth peaks and dips, are left out.", "A reflectance is a flat surface's at normal incidence, and the colour is that of its mirror reflection in daylight. They and ε are means over polarisations. The film is free-standing and has that mean ε, and the sunlight is AM1.5G. The sphere is far smaller than the wavelength, and a value for a range is a mean over photon energy.", "These are the figures of the magnetic order that is given, and can change much with that order. The plasma energy and colour can be far off if the moments are false.", "The lowest plasmon is taken as the first energy at which ε₁ rises through zero with an ε₂ under 2, or under 5 if that zero is sharp. The strongest peak of energy loss can lie far higher. Over 8 eV ε₁ often grazes zero, so the plasmon can be many eV wide, and another zero could have counted. Its energy hasn't been tested against measurement."], "caution": "The crystal's structure or ground state is in some doubt; see the notes after the results.", "structure": {"cell": {"a": 4.764}, "sites": [["V", "2a", 0, 0, 0], ["V", "6c", 0.25, 0, 0.5]], "relaxed_in": "r²SCAN", "starting_structure": "a calculated one from the Alexandria database"}, "values": {"unscreened_plasma_energy_of_free_electrons_eV": 2.42, "lowest_plasmon_eV": 11.04, "interband_onset_eV": null, "reflectance_percent": {"450 nm": 53, "550 nm": 61, "633 nm": 61, "650 nm": 61}, "permittivity_at_633_nm": {"ε1": -2.7, "ε2": 30}, "interband_ε2": {"0.5 eV": 149, "0.75 eV": 92, "1 eV": 62, "1.25 eV": 44, "1.5 eV": 40, "2 eV": 29, "3 eV": 20, "5 eV": 6.8}, "plasmonic_quality_−ε1/ε2_at_633_nm": 0.09, "colour_CIELAB": {"L*": 82, "a*": -1, "b*": 6, "C*": 6}, "sunlight_absorbed_by_an_opaque_piece_percent": 35, "daylight_through_a_10_nm_film_percent": 16, "absorption_of_a_small_sphere_in_water_um2_per_um3": {"400 to 700 nm": 11, "700 to 1350 nm": 3.4}, "mean_interband_ε2_from_800_to_2500_nm": 71}, "measured": ["Measured on V (Im-3m): plasma energy 4.92 eV (from infrared Drude fit, optical).", "Measured on V (Im-3m): plasma energy 5.16 eV (Drude fit by eye to infrared optical constants)."], "ground_state": {"method": "r²SCAN", "program": "dft", "energy_above_hull_meV_per_atom": 41, "magnetic_order": "antiferromagnetic"}, "notes_on_the_results": {"notes": ["The mean ε₁ first rises through zero at 2.72 eV, but with an ε₂ of 19 that is too damped to count as a plasmon. The lowest zero that is sharp, or has little loss, is the plasmon at 11.04 eV.", "Up to 8 eV, the mean ε₂ of the transitions between bands has local peaks of 30 at 3.8 eV and 5.3 at 7.2 eV. It is already over 1 at 0.3 eV, the lowest energy that is looked at, so no onset is given. A clear window, in which it stays under 1 just above the plasmon, is looked for only where the plasmon lies under 5 eV.", "The absorption of a small sphere of it in water has no strong, clear peak between 0.5 and 5 eV, but rises to 41 μm² per μm³ by 5 eV. The sphere's plasmon needs ε₁ near −3.5 and a small ε₂.", "The remaining notes are on the crystal's structure and ground state.", "The crystal lies 41 meV per atom above another structure of this formula, a measured one (COD 4302557) in space group Im-3m.", "DFT often gives a metal weak moments that the real one lacks, so this one's may not be real."]}, "run_times": {"this_property": ["r²SCAN single point with independent-particle optics (8 atoms, 864 k-points, 75 empty bands, spin-polarised): 21 min on 4 vCPUs (AMD EPYC)."]}}